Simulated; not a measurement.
{"series": "Guests making the same hops into vacancies of amorphous Ti₄₂Si₈N₅₀, in which only the guest changes", "guest": "W", "host": "amorphous Ti₄₂Si₈N₅₀", "what": "One W atom on a site of Ti, hopping into a vacancy of that site's element beside it. A real glass needn't diffuse by vacancies, which can close up, above all when it's warm.", "method": "Plane-wave PAW DFT in our DFT code, in neutral cells at the host's own lattice, with a Gaussian smearing of 0.1 eV and no vibrational terms. r²SCAN relaxed the atoms to about 0.025 eV/Å, and ran climbing-image elastic bands to 0.06, at the one k-point (¼, ¼, ¼) and without the program's default test that a top has only one unstable direction. Its energies are single points with a search for lower electronic states, on a shifted 2×2×2 mesh, with a smooth cutoff centred on 510 eV, and are extrapolated to no smearing. PBEsol and RPBE have the same structures, scaled to the host's volume in that functional, with no relaxation or search of their own, so a very low barrier can come out negative. They start from r²SCAN's state, or for a foreign guest from V to Ni afresh, with a moment on it.", "search": "The learned potential PET-MAD-S 1.6 tried 24 random vacancies, each with up to three of its nearest like atoms. 20 stayed open at both ends of a hop with a barrier, and each took its easiest such hop. r²SCAN ran 12 of them for the host's own atom, and these are among those that it confirmed. So they aren't a fair sample of all its sites, and probably favour that atom over a guest. A guest starts from that atom's band. The potential also relaxed three bowed paths for it, and r²SCAN ran the lowest that went another way, if that was about as low. Other neighbours' hops, and the vacancy's way back round the guest, weren't tried.", "definitions": "The substitution energy is that of exchanging a host atom for the guest, with both elements as reservoirs. It and the binding count from any lower state to which the host relaxed once its atom was put back (host_settled_by_eV). A vacancy's formation energy is against its own element too. The binding is positive where the guest makes the vacancy cheaper to form. The barrier is the path's top over its start. The activation over the host's own atom is the guest's barrier, less that atom's on the same hop and less the binding. An element's reference is its crystal, relaxed in each functional: body-centred cubic W; hexagonal close-packed Ti. A rate is (kT/h) exp(−barrier/kT), with that prefactor assumed, for a guest that is already at the start. It ignores the hop back, and so is no rate of diffusion. Neighbours lie within 0.45 Å of the sum of the two covalent radii. Charges and volumes are Bader's, and are null where the program warned of unstable basins at or beside the guest, and for Be, whose charges proved erratic. Moments are Hirshfeld's, and in a host that is otherwise no magnet a small one on the cell alone may be an artefact. atoms_near lists those within 3.6 Å of the guest, by their x, y and z from it in Å. band is at the one k-point, and gives each image's distance of the guest from its start in Å, and its energy in eV. Of the other bands, an unfinished one was usually stopped as too high, so its top is no saddle, and one to no well ends under 0.05 eV below its top. band's_warnings are the program's own codes. estimated_change_at_a_relaxed_volume_eV comes from the pressures and the bulk modulus, and isn't included in any value.", "lab_check": "This sort of host hasn't been checked. In metallic glasses, changes between guests in the main method's mean activation over the host's own atom missed those in measured activation energies of diffusion by 105% of their size.", "known_errors": "Sites differ, and one guest's barriers in one host scatter by a median 60% of their mean. A missed path leaves a barrier too high. Twice as many bowed paths from another seed moved 48 barriers by a mean of 0.000 eV (0.0% of their mean size). Going from the one k-point to the mesh moved 1309 barriers of voids and vacancies by a mean of 0.05 eV (5% of their mean size), and a 3×3×3 mesh then moved 16 voids' barriers by a mean of 0.02 eV (1% of their mean size). VASP's r²SCAN, on the same structures, differed from 23 barriers by a mean of 0.005 eV (0.5% of their mean size). The test of a top's order left 13 voids' barriers unchanged, 12 of them in metallic glasses. Three more, in trial cells of nitrides, gave no comparison, as the repeat found a lower start. No larger cell was tried.", "the_host": {"cells": "3 periodic cells with no surface, chosen from four or five for a low energy and no strong Bragg peak, though so small a cell can be partly ordered or demixed. Learned potentials quenched them from the melt (NEP89, under 1 GPa, at about 100 and 400 K/ps; PET-MAD-S 1.6 at about 200 K/ps), with springs to keep hot anions from pairing. The learned PET-MAD-S 1.6 annealed each briefly and kept whichever of 560 or more local disturbances, swaps of unlike atoms among them, lowered it, and r²SCAN relaxed it to about zero stress. Such a glass can still settle further, and a deposited film can be more porous, less pure or crystalline.", "atoms_in_a_cell": {"N": 60, "Si": 10, "Ti": 50}, "in_r²SCAN_without_spin": {"density_g_cm3": 4.37, "one_cell's_rough_bulk_modulus_GPa": 180, "states_at_the_Fermi_level_per_eV_and_atom": 0.34, "mean_Bader_charges_e": {"N": -1.82, "Si": 1.97, "Ti": 1.79}}}, "over_the_hops": {"on_Ti_sites": {"substitution_energy_eV": {"count": 4, "mean": {"r²SCAN": 2.83, "PBEsol": 2.54, "RPBE": 2.58}, "r²SCAN's_range": [1.91, 3.16], "r²SCAN's_standard_error": 0.31, "methods'_agreement_beyond_0.05_eV": {"on_each_member's_sign": {"agree": 4, "disagree": 0}, "on_each_pair's_order": {"agree": 3, "disagree": 0, "too_close_to_tell": 3}}}, "binding_to_the_vacancy_eV": {"count": 3, "mean": {"r²SCAN": 0.02, "PBEsol": 0.03, "RPBE": 0.07}, "r²SCAN's_range": [-0.23, 0.21], "r²SCAN's_standard_error": 0.13, "methods'_agreement_beyond_0.05_eV": {"on_each_member's_sign": {"agree": 3, "disagree": 0}, "on_each_pair's_order": {"agree": 2, "disagree": 0, "too_close_to_tell": 1}}}, "barrier_eV": {"count": 4, "mean": {"r²SCAN": 1.66, "PBEsol": 1.69, "RPBE": 1.52}, "r²SCAN's_range": [1.37, 2.03], "r²SCAN's_standard_error": 0.14, "methods'_agreement_beyond_0.05_eV": {"on_each_member's_sign": {"agree": 4, "disagree": 0}, "on_each_pair's_order": {"agree": 3, "disagree": 1, "too_close_to_tell": 2}}}, "activation_over_the_host's_own_atom_eV": {"count": 3, "mean": {"r²SCAN": 0.66, "PBEsol": 0.6, "RPBE": 0.52}, "r²SCAN's_range": [0.16, 1.52], "r²SCAN's_standard_error": 0.43, "methods'_agreement_beyond_0.05_eV": {"on_each_member's_sign": {"agree": 3, "disagree": 0}, "on_each_pair's_order": {"agree": 3, "disagree": 0}}}}}, "hops": [{"hop": 1, "cell": 1, "between_sites_of": "Ti", "barrier_eV": {"r²SCAN": 1.62, "PBEsol": 1.8, "RPBE": 1.44}, "end_over_start_eV": {"r²SCAN": -2.38, "PBEsol": -2.18, "RPBE": -2.22}, "substitution_energy_eV": {"r²SCAN": 3.16, "PBEsol": 2.94, "RPBE": 2.93}, "binding_to_the_vacancy_eV": {"r²SCAN": 0.06, "PBEsol": 0.21, "RPBE": 0.09}, "activation_over_the_host's_own_atom_eV": {"r²SCAN": 0.16, "PBEsol": 0.17, "RPBE": 0.1}, "barrier_of_the_host's_own_atom_eV": {"r²SCAN": 1.4, "PBEsol": 1.41, "RPBE": 1.25}, "vacancy's_formation_energy_with_no_guest_eV": {"r²SCAN": 3.11, "PBEsol": 3.57, "RPBE": 2.77}, "log10_of_the_hop's_rate_per_s": {"100 °C": {"r²SCAN": -8.9, "PBEsol": -11.4, "RPBE": -6.6, "spread": 4.8}, "400 °C": {"r²SCAN": 1.0, "PBEsol": -0.3, "RPBE": 2.4, "spread": 2.7}}, "in_r²SCAN": {"with_no_vacancy": {"distance_from_the_site_Å": 0.1, "neighbours": {"N": {"count": 5, "shortest_Å": 1.94, "mean_Å": 2.14}, "Si": {"count": 2, "shortest_Å": 2.85, "mean_Å": 2.98}, "Ti": {"count": 9, "shortest_Å": 2.61, "mean_Å": 3.11}}, "charge_e": 1.5, "volume_Å³": 13.4, "moment_μB": 0.0}, "at_the_start": {"neighbours": {"N": {"count": 5, "shortest_Å": 1.95, "mean_Å": 2.13}, "Si": {"count": 1, "shortest_Å": 2.9, "mean_Å": 2.9}, "Ti": {"count": 8, "shortest_Å": 2.69, "mean_Å": 3.04}}, "charge_e": 1.56, "volume_Å³": 13.6, "moment_μB": 0.0, "cell's_moment_μB": 0.5, "atoms_near": "N -1.35 0.13 -1.40; N 1.68 -1.10 0.21; N -1.28 -1.25 1.09; N 0.16 1.56 1.51; N 1.34 1.77 -0.95; Ti 2.34 0.09 -1.32; Ti -0.27 1.78 -2.11; Si 1.36 2.49 0.61; Ti -0.41 -1.09 -2.77; Ti -2.95 -0.67 0.15; Ti 1.24 -2.64 -0.96; Ti -1.22 -0.01 2.89; Ti -1.24 -2.94 -0.04; N -1.62 2.77 -0.11; Si -1.34 2.50 1.55; N 1.55 -1.33 -2.54; Ti 3.12 -0.41 1.33; N -2.61 1.33 1.85"}, "at_the_top": {"neighbours": {"N": {"count": 4, "shortest_Å": 1.94, "mean_Å": 2.19}, "Si": {"count": 1, "shortest_Å": 3.08, "mean_Å": 3.08}, "Ti": {"count": 7, "shortest_Å": 2.77, "mean_Å": 3.01}}, "charge_e": 1.08, "volume_Å³": 17.1, "moment_μB": 0.0, "cell's_moment_μB": 0.0, "atoms_near": "N 1.52 -0.89 -0.81; N -1.85 -0.71 0.17; N -0.37 2.05 0.36; N 1.66 -0.40 2.11; Ti 2.75 0.12 0.33; Ti 0.86 1.67 2.07; Ti -1.91 0.45 2.03; Ti 1.70 0.60 -2.20; Ti 0.73 -2.23 -1.94; Si 0.82 2.91 -0.54; N -1.06 -1.35 2.57; Ti -1.78 -2.45 -0.97; N -1.61 0.77 -2.82; N 0.95 2.47 -2.18; N -0.82 1.67 2.94; Si -1.89 2.93 0.52; Ti -3.53 -0.18 -0.61; N 2.28 2.73 0.49"}, "moving_most_across_the_top": "the guest", "at_the_end": {"neighbours": {"N": {"count": 4, "shortest_Å": 2.02, "mean_Å": 2.06}, "Si": {"count": 1, "shortest_Å": 2.48, "mean_Å": 2.48}, "Ti": {"count": 8, "shortest_Å": 2.76, "mean_Å": 2.97}}, "charge_e": 1.11, "volume_Å³": 14.6, "moment_μB": 0.0, "cell's_moment_μB": 0.6}, "jump_Å": 2.63, "neighbours_left_behind": 8, "other_atoms_that_moved_over_1_Å": [], "band": [[0.0, 0.0], [0.5, 1.03], [1.2, 1.63], [2.0, 0.01], [2.5, -1.89], [2.6, -2.22], [2.6, -2.29]], "moved_with_spin": false, "rise_in_the_cell's_pressure_from_start_to_top_GPa": 0.96, "estimated_change_at_a_relaxed_volume_eV": {"barrier": 0.0}}}, {"hop": 2, "cell": 1, "between_sites_of": "Ti", "no_binding": "Beside the vacancy the guest led to an arrangement that is lower for the host's own atom too, and that gain would count as binding.", "barrier_eV": {"r²SCAN": 1.63, "PBEsol": 1.83, "RPBE": 1.56}, "end_over_start_eV": {"PBEsol": -1.55, "RPBE": -1.45}, "substitution_energy_eV": {"r²SCAN": 3.15, "PBEsol": 2.73, "RPBE": 2.77}, "barrier_of_the_host's_own_atom_eV": {"r²SCAN": 1.17, "PBEsol": 1.16, "RPBE": 1.02}, "log10_of_the_hop's_rate_per_s": {"100 °C": {"r²SCAN": -9.2, "PBEsol": -11.9, "RPBE": -8.2, "spread": 3.7}, "400 °C": {"r²SCAN": 0.9, "PBEsol": -0.6, "RPBE": 1.5, "spread": 2.1}}, "in_r²SCAN": {"with_no_vacancy": {"distance_from_the_site_Å": 0.1, "neighbours": {"N": {"count": 5, "shortest_Å": 1.97, "mean_Å": 2.07}, "Si": {"count": 1, "shortest_Å": 2.96, "mean_Å": 2.96}, "Ti": {"count": 9, "shortest_Å": 2.54, "mean_Å": 3.05}}, "charge_e": 1.65, "volume_Å³": 13.1, "moment_μB": 0.0}, "at_the_start": {"neighbours": {"N": {"count": 5, "shortest_Å": 1.88, "mean_Å": 2.07}, "Ti": {"count": 8, "shortest_Å": 2.62, "mean_Å": 3.08}}, "charge_e": 1.81, "volume_Å³": 13.3, "moment_μB": 0.0, "cell's_moment_μB": 0.1, "atoms_near": "N 0.17 1.00 -1.59; N -1.29 1.11 0.85; N 0.33 -1.90 -0.30; N 1.87 0.50 0.61; N 0.15 -1.28 2.24; Ti 1.84 -1.48 1.13; Ti -0.97 2.57 -0.78; Ti -1.43 -2.14 -1.23; Ti -1.51 -0.30 2.40; Ti -1.56 0.38 -2.69; Ti -0.43 2.52 2.01; N 0.71 3.20 0.41; Si 3.16 0.87 -0.54; N -2.64 1.68 -1.50; Ti -3.26 1.20 0.39; N -0.80 -1.51 -3.12"}, "at_the_top": {"neighbours": {"N": {"count": 4, "shortest_Å": 1.83, "mean_Å": 2.12}, "Si": {"count": 1, "shortest_Å": 2.54, "mean_Å": 2.54}, "Ti": {"count": 7, "shortest_Å": 2.62, "mean_Å": 3.2}}, "charge_e": 1.51, "volume_Å³": 15.8, "moment_μB": 0.0, "atoms_near": "N -1.10 1.05 -1.02; N -0.64 -1.75 0.39; N 0.94 0.60 1.62; Si 2.30 0.98 0.42; Ti 0.65 -1.47 2.07; N -2.10 0.89 1.57; Ti -0.16 1.59 -2.63; Ti -1.94 2.49 0.08; Ti 2.68 0.06 -1.80; N 1.09 -0.22 -3.03; Ti -2.42 -2.12 -0.48; N -1.82 -1.49 -2.32; Ti -2.67 0.40 -2.02; N -0.26 3.16 1.21; N 0.96 -3.10 -1.53"}, "moving_most_across_the_top": "the guest", "at_the_end": {"neighbours": {"N": {"count": 5, "shortest_Å": 2.07, "mean_Å": 2.17}, "Si": {"count": 1, "shortest_Å": 2.51, "mean_Å": 2.51}, "Ti": {"count": 10, "shortest_Å": 2.83, "mean_Å": 2.98}}, "charge_e": 1.13, "volume_Å³": 14.0, "moment_μB": 0.0, "cell's_moment_μB": 1.1}, "jump_Å": 2.35, "neighbours_left_behind": 8, "other_atoms_that_moved_over_1_Å": [], "band": [[0.0, 0.0], [0.2, 0.2], [0.6, 0.7], [1.3, 1.7], [1.8, 1.47], [2.2, 0.43], [2.4, -0.91], [2.4, -1.53], [2.4, -1.61], [2.4, -1.7]], "moved_with_spin": false, "rise_in_the_cell's_pressure_from_start_to_top_GPa": 0.34, "estimated_change_at_a_relaxed_volume_eV": {"barrier": -0.01}}}, {"hop": 3, "cell": 2, "between_sites_of": "Ti", "barrier_eV": {"r²SCAN": 1.37, "PBEsol": 1.34, "RPBE": 1.36}, "end_over_start_eV": {"r²SCAN": -0.73, "PBEsol": -0.71, "RPBE": -0.66}, "substitution_energy_eV": {"r²SCAN": 3.12, "PBEsol": 2.67, "RPBE": 2.77}, "binding_to_the_vacancy_eV": {"r²SCAN": 0.21, "PBEsol": 0.19, "RPBE": 0.24}, "activation_over_the_host's_own_atom_eV": {"r²SCAN": 0.29, "PBEsol": 0.26, "RPBE": 0.29}, "barrier_of_the_host's_own_atom_eV": {"r²SCAN": 0.87, "PBEsol": 0.89, "RPBE": 0.82}, "vacancy's_formation_energy_with_no_guest_eV": {"r²SCAN": 3.94, "PBEsol": 4.28, "RPBE": 3.41}, "log10_of_the_hop's_rate_per_s": {"100 °C": {"r²SCAN": -5.7, "PBEsol": -5.2, "RPBE": -5.5, "spread": 0.5}, "400 °C": {"r²SCAN": 2.9, "PBEsol": 3.1, "RPBE": 3.0, "spread": 0.2}}, "in_r²SCAN": {"with_no_vacancy": {"distance_from_the_site_Å": 0.1, "neighbours": {"N": {"count": 6, "shortest_Å": 1.97, "mean_Å": 2.15}, "Ti": {"count": 9, "shortest_Å": 2.68, "mean_Å": 3.08}}, "charge_e": 1.91, "volume_Å³": 12.1, "moment_μB": 0.0}, "at_the_start": {"neighbours": {"N": {"count": 5, "shortest_Å": 1.79, "mean_Å": 2.02}, "Ti": {"count": 8, "shortest_Å": 2.72, "mean_Å": 3.12}}, "charge_e": 2.23, "volume_Å³": 11.4, "moment_μB": 0.0, "atoms_near": "N 0.54 -0.92 1.44; N 0.77 -0.79 -1.72; N -1.82 -0.70 -0.65; N -0.97 1.29 1.35; N 1.66 1.31 0.20; Ti 0.18 2.67 0.46; N -0.16 2.44 -1.44; Ti 2.46 -0.05 1.44; Ti 2.44 0.43 -1.42; Ti -0.79 0.04 2.93; Ti -0.88 -1.21 -2.66; Ti -2.93 0.91 1.18; N 3.13 -1.01 -0.19; Ti -2.33 -2.58 -0.52"}, "at_the_top": {"neighbours": {"N": {"count": 6, "shortest_Å": 1.85, "mean_Å": 2.12}, "Ti": {"count": 8, "shortest_Å": 2.92, "mean_Å": 3.12}}, "charge_e": 2.28, "volume_Å³": 11.6, "moment_μB": 0.0, "cell's_moment_μB": 0.6, "atoms_near": "N 0.79 -0.36 1.63; N 0.80 -0.59 -1.75; N -1.84 -0.08 -0.87; N -0.85 1.66 1.14; N -0.61 -2.15 0.27; N 1.68 1.67 0.03; Ti 2.56 0.45 1.34; Ti -0.70 0.52 2.84; Ti -0.88 -0.63 -2.82; Ti 0.28 3.05 0.22; Ti 2.53 0.87 -1.53; Ti -2.44 -1.92 -0.63; N 3.21 -0.54 -0.33; Ti -2.81 1.40 0.99; Ti 0.09 -3.14 -1.38; N -0.04 3.04 -1.66"}, "moving_most_across_the_top": "the guest", "at_the_end": {"neighbours": {"N": {"count": 6, "shortest_Å": 1.86, "mean_Å": 2.11}, "Ti": {"count": 7, "shortest_Å": 2.81, "mean_Å": 3.17}}, "charge_e": 2.27, "volume_Å³": 11.1, "moment_μB": 0.0, "cell's_moment_μB": 0.6}, "jump_Å": 2.56, "neighbours_left_behind": 8, "other_atoms_that_moved_over_1_Å": ["N 1.0"], "band": [[0.0, 0.0], [0.2, 0.36], [0.5, 1.41], [1.1, 0.87], [1.5, 0.35], [1.6, 0.44], [1.9, 1.31], [2.5, -0.46], [2.6, -0.71]], "moved_with_spin": false, "rise_in_the_cell's_pressure_from_start_to_top_GPa": -0.27, "estimated_change_at_a_relaxed_volume_eV": {"barrier": 0.0}}}, {"hop": 4, "cell": 3, "between_sites_of": "Ti", "doubts": ["Some of these results are doubtful; see the notes after them."], "barrier_eV": {"r²SCAN": 2.03, "PBEsol": 1.78, "RPBE": 1.72}, "end_over_start_eV": {"r²SCAN": -0.41, "PBEsol": -0.78, "RPBE": -0.63}, "substitution_energy_eV": {"r²SCAN": 1.91, "PBEsol": 1.81, "RPBE": 1.84}, "binding_to_the_vacancy_eV": {"r²SCAN": -0.23, "PBEsol": -0.29, "RPBE": -0.12}, "activation_over_the_host's_own_atom_eV": {"r²SCAN": 1.52, "PBEsol": 1.38, "RPBE": 1.17}, "barrier_of_the_host's_own_atom_eV": {"r²SCAN": 0.74, "PBEsol": 0.69, "RPBE": 0.67}, "vacancy's_formation_energy_with_no_guest_eV": {"r²SCAN": 3.92, "PBEsol": 4.15, "RPBE": 3.42}, "log10_of_the_hop's_rate_per_s": {"100 °C": {"r²SCAN": -14.6, "PBEsol": -11.1, "RPBE": -10.4, "spread": 4.2}, "400 °C": {"r²SCAN": -2.1, "PBEsol": -0.2, "RPBE": 0.2, "spread": 2.3}}, "in_r²SCAN": {"with_no_vacancy": {"distance_from_the_site_Å": 0.4, "neighbours": {"N": {"count": 3, "shortest_Å": 2.15, "mean_Å": 2.22}, "Si": {"count": 3, "shortest_Å": 2.55, "mean_Å": 2.73}, "Ti": {"count": 7, "shortest_Å": 2.71, "mean_Å": 3.13}}, "charge_e": 0.68, "volume_Å³": 17.5, "moment_μB": 0.0}, "at_the_start": {"neighbours": {"N": {"count": 3, "shortest_Å": 2.01, "mean_Å": 2.17}, "Si": {"count": 3, "shortest_Å": 2.56, "mean_Å": 2.73}, "Ti": {"count": 6, "shortest_Å": 2.77, "mean_Å": 3.07}}, "charge_e": 0.83, "volume_Å³": 17.4, "moment_μB": 0.0, "atoms_near": "N -0.02 -1.58 1.25; N 2.19 -0.17 0.04; N -2.27 -0.40 0.02; Si -0.30 0.59 -2.47; Si -1.08 2.22 -0.71; Ti 1.76 -1.49 -1.53; Ti -1.75 -1.58 -1.71; Ti 2.14 1.33 -1.48; N 0.89 1.97 2.00; Ti 1.97 -1.77 1.43; Si -0.14 -3.05 0.36; Ti 2.68 1.28 1.51; N -2.06 0.19 -2.73; Ti 0.94 3.29 0.55; N 1.53 -3.11 -0.17; Si -3.14 -1.24 1.23"}, "at_the_top": {"neighbours": {"N": {"count": 4, "shortest_Å": 1.86, "mean_Å": 2.06}, "Si": {"count": 1, "shortest_Å": 2.65, "mean_Å": 2.65}, "Ti": {"count": 4, "mean_Å": 3.16}}, "charge_e": 1.91, "volume_Å³": 16.5, "moment_μB": 0.0, "atoms_near": "N 0.29 1.25 1.35; N 1.20 -1.08 -0.96; N -1.90 -0.23 0.39; N -1.21 0.07 -2.24; Si -2.21 -0.81 -1.23; Ti -1.87 1.56 1.35; N -0.21 -1.41 2.46; Ti 0.18 2.98 0.21; N 2.06 2.46 -0.42; Ti -2.04 -1.80 1.83; Si 1.05 -2.53 -1.92; N -2.04 -2.54 -1.16; Ti 3.28 -1.22 -0.84"}, "moving_most_across_the_top": "the guest", "at_the_end": {"neighbours": {"N": {"count": 4, "shortest_Å": 1.88, "mean_Å": 1.9}, "Si": {"count": 1, "shortest_Å": 3.09, "mean_Å": 3.09}, "Ti": {"count": 6, "shortest_Å": 2.88, "mean_Å": 3.28}}, "charge_e": 2.22, "volume_Å³": 13.8, "moment_μB": 0.0}, "jump_Å": 3.45, "neighbours_left_behind": 10, "other_atoms_that_moved_over_1_Å": [], "band": [[0.0, 0.0], [0.4, 0.22], [1.0, 0.87], [1.5, 0.71], [1.7, 1.32], [1.9, 1.07], [1.9, 1.69], [2.1, 1.71], [2.6, 2.03], [3.3, -0.18], [3.5, -0.5]], "moved_with_spin": false, "rise_in_the_cell's_pressure_from_start_to_top_GPa": 1.27, "estimated_change_at_a_relaxed_volume_eV": {"barrier": -0.05}}, "notes_on_the_results": {"doubts": ["For the host's own atom: The motion across the top is chiefly that of other atoms, so the barrier of the hopping atom's own step may differ."]}}], "run_times": ["r²SCAN relaxations and elastic bands in our DFT code, for a hop into a vacancy, 5 runs (119 atoms): 31 to 42 s each on one H200.", "searches for lower electronic states, and single points in r²SCAN, PBEsol and RPBE, in our DFT code, 10 runs (119 to 120 atoms): 40 to 143 s each on one H200.", "a search for paths on the learned potential PET-MAD-S 1.6, 4 runs (119 atoms): 899 to 1,092 s each on 4 vCPUs (AMD EPYC).", "r²SCAN relaxations and elastic bands in our DFT code, for a hop into a vacancy, 3 runs (119 atoms): 257 to 511 s each on 16 vCPUs (AMD EPYC, Intel Xeon).", "r²SCAN relaxations in our DFT code, of a guest on the host's site, 4 runs (120 atoms): 165 to 220 s each on 8 vCPUs (AMD EPYC).", "searches for lower electronic states, and single points in r²SCAN, PBEsol and RPBE, in our DFT code, 4 runs (120 atoms): 631 to 2,087 s each on 16 vCPUs (AMD EPYC, Intel Xeon).", "r²SCAN relaxation of an element's crystal in our DFT code, 2 runs (1 to 2 atoms): 9 to 12 s each on 8 vCPUs (AMD EPYC).", "PBEsol relaxation of an element's crystal in our DFT code, 2 runs (1 to 2 atoms): 7 to 8 s each on 8 vCPUs (AMD EPYC).", "RPBE relaxation of an element's crystal in our DFT code, 2 runs (1 to 2 atoms): 8 s each on 8 vCPUs (AMD EPYC).", "searches for lower electronic states, and single points in r²SCAN, PBEsol and RPBE, in our DFT code (120 atoms): 41 s on one H100."]}